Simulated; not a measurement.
{"formula": "La3Ru", "space_group": "Pnma", "property": "orbital make-up of the electronic states", "method": {"name": "r²SCAN, with Löwdin's projections of the states", "program": "our DFT code", "known_error": "In our tests on 61 crystals, our DFT code and VASP agreed within 0.05 eV on a centre and 1 point on a share nine times in ten, but another choice of orbitals often changes a share by 10 to 60% of itself, and typically moves a centre by 0.1 eV, or by 0.3 for an early metal's d and 0.7 for a metal's p."}, "notes": ["Our DFT code projects the states on free atoms' orbitals, made orthogonal by Löwdin's method, and our own script averages over energy, so counts and shares are approximate.", "A shell's centre is the mean energy of the middle 80% of its filled states, over all its element's atoms, and its marks are the means around their 10% and 90% points. Its count includes its share of the bonds, so a formally empty shell has one too.", "Energies are from the Fermi level, and states are counted down to −12 eV, or −17 for La 5d. A shell may have gaps between its marks, so its centre is a mean and needn't be a level. Weight in a distant band can pull a mark far out, and the centre too.", "Densities of states are of both spins, and are converged to about 5%, except beside narrow peaks and in dips. Those at the Fermi level are averaged over about 0.1 eV, so beside a steep edge they take in its tail.", "The rest of the states lies in shells that aren't named, such as most elements' outer s, or in no orbital, as between the atoms. Most metals' empty p shells aren't projected on, so their neighbours' counts and shares take in part of that weight.", "The d shell of La is wide enough to take in part of the neighbours' states, so its weight in the filled states and at the Fermi level can be too high.", "The f shell of La is empty in the free atom, so its count is mixed in from other states, and its weight in the filled states and at the Fermi level depends much on the projection."], "values": {"filled_shells": {"La 5d": {"electrons_per_atom": 2.2, "centre_eV": -1.47, "lower_mark_eV": -2.7, "upper_mark_eV": -0.2}, "La 4f": {"electrons_per_atom": 0.2, "centre_eV": -1.55, "lower_mark_eV": -2.6, "upper_mark_eV": -0.2}, "Ru 4d": {"electrons_per_atom": 7.3, "centre_eV": -2.16, "lower_mark_eV": -2.8, "upper_mark_eV": -1.3}}, "states_at_the_fermi_level_per_eV_per_atom": 1.04, "mean_states_per_eV_per_atom_in_ranges_from_the_fermi_level": {"−1.5 to 0 eV": 0.89, "−0.3 to 0 eV": 0.94, "0 to 0.3 eV": 1.16, "0 to 1.5 eV": 1.28}, "shares_at_the_fermi_level_percent": {"La 5d": 69, "Ru 4d": 10, "La 4f": 6, "the rest": 15}, "states_at_the_fermi_level_per_eV_per_atom_of_its_element": {"La 5d": 0.95, "La 4f": 0.089, "Ru 4d": 0.42}}, "structure": {"cell": {"a": 7.256, "b": 10.032, "c": 6.846}, "sites": [["La", "4c", 0.0735, 0.25, 0.1301], ["La", "8d", 0.1567, 0.0652, 0.672], ["Ru", "4c", 0.3733, 0.25, 0.9517]], "relaxed_in": "r²SCAN", "starting_structure": "a calculated one from the Materials Project"}, "ground_state": {"method": "r²SCAN", "program": "our DFT code", "energy_above_hull_meV_per_atom": 25, "magnetic_order": "none", "kind_of_order_is_decided_in_this_method": false}, "notes_on_the_results": {"notes": ["Within 1.5 eV of the Fermi level the density of states, per eV and atom and averaged over about 0.1 eV, is highest (1.72) at the upper end of that range. Within 1.5 eV of the Fermi level it is lowest (0.51) at −1.35 eV."]}, "run_times": {"this_property": ["Our DFT code, r²SCAN single point with density of states (16 atoms, 100 k-points, 630-point k-mesh for the density of states): 62 s on 16 vCPUs (AMD EPYC)."]}}